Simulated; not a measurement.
{"formula": "SrFeO2", "space_group": "P4/mmm", "property": "band gap", "method": {"name": "HSE06, without phonons or spin–orbit coupling", "program": "dft", "known_error": "In our tests on 44 magnetic insulators of 3d metals, HSE06 missed the measured gap, mostly an edge of absorption, by 0.7 eV on average, and was usually too wide."}, "notes": ["Whether the gap is direct is judged in the zone of the magnetic cell, which is twice as large as the crystal's primitive cell and folds its bands.", "The remaining notes are on the crystal's structure and ground state.", "r²SCAN+U can choose the wrong magnetic order, or give one to a crystal that really has none."], "caution": "The crystal's structure or ground state is in some doubt; see the notes after the results.", "structure": {"cell": {"a": 4.006, "c": 3.456}, "sites": [["Sr", "1a", 0, 0, 0], ["Fe", "1d", 0.5, 0.5, 0.5], ["O", "2e", 0, 0.5, 0.5]], "relaxed_in": "r²SCAN+U (U = 2.5 eV on Fe)", "starting_structure": "a measured one from the Crystallography Open Database"}, "values": {"band_gap_eV": 1.88, "gap_type": "indirect", "least_direct_gap_eV": 2.17, "sizes_of_the_largest_moments_within_atomic_spheres_μB": {"Fe": 3.42}}, "measured": ["Measured: ordered moment 3.6 μB (for Fe, at 10 K, by neutron diffraction, on a powder).", "Measured: ordered moment 3.6 μB (for Fe, 10 K, neutron powder diffraction)."], "ground_state": {"method": "r²SCAN+U", "program": "dft", "energy_above_hull_meV_per_atom": 26, "band_gap_eV": 1.12, "magnetic_order": "antiferromagnetic"}, "notes_on_the_results": {"notes": ["The remaining notes are on the crystal's structure and ground state.", "The lowest calculated mixture of competing phases rests on the fitted energy of Fe, with which that metal's compounds are usually off by 0.1 eV for each of its atoms, and seldom by over 0.3. Alloys and other metal-rich compounds of Fe are left out in r²SCAN+U, and one of them might lower the mixture."]}, "run_times": {"this_property": ["HSE06 single point with band energies (8 atoms, 75 k-points, bands at 2 k-points, spin-polarised): 13 s on 16 vCPUs (AMD EPYC)."]}}